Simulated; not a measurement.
{"formula": "C16H14Cu2I2N4S2", "space_group": "P2_1/c", "property": "electric field gradients and quadrupole couplings", "method": {"name": "r²SCAN+rVV10", "program": "dft", "known_error": "In our tests on 74 crystals, 83 quadrupole couplings of various elements lay typically 10% from the measured ones, and within 25% four times in five, though small ones can be far off."}, "notes": ["The gradients are for atoms at rest. Vzz is the tensor's principal value of largest size. A coupling is the size of eQVzz/h, for the isotope's tabulated quadrupole moment Q (Stone, IAEA, INDC(NDS)-0833, 2021). A site's number counts its element's sites in the structure's order.", "Spin–orbit coupling is left out, which can move the gradients at and beside I. In our tests it moved some heavy elements' by next to nothing, and Bi's in Bi₂Se₃ by over half.", "Our tests had no ²H, and no ¹⁴N in a molecule. Where water or a CH₃, NH₃ or NH₄ group turns, a measured coupling is an average, and can be far smaller.", "The remaining notes are on the crystal's structure and ground state.", "r²SCAN binds monovalent Cu in halides too weakly against divalent Cu and the metal, by 0.3 to 0.5 eV for each Cu atom in our tests against measurement. So it makes the real CuCl, CuBr and CuI unstable, and halides with less Cu too stable.", "r²SCAN+rVV10 puts Cu's and Ag's filled d levels too high, so such a compound's gap is typically 0.6 to 1.1 eV too narrow, and can close."], "caution": "Some of these results are doubtful; see the notes after them.", "values": {"sites": {"Cu": {"Vzz_1e21_V_per_m2": 8.29, "asymmetry": 0.85, "Vzz_axis": "at 88° to its shortest bond (to N)", "isotope": "63Cu", "quadrupole_coupling_size_MHz": 44.1, "highest_NQR_line_MHz": 24.6}, "C1": {"Vzz_1e21_V_per_m2": 2.99, "asymmetry": 0.07}, "C2": {"Vzz_1e21_V_per_m2": 4.0, "asymmetry": 0.59}, "C3": {"Vzz_1e21_V_per_m2": 3.72, "asymmetry": 0.79}, "C4": {"Vzz_1e21_V_per_m2": 2.7, "asymmetry": 0.22}, "C5": {"Vzz_1e21_V_per_m2": 1.87, "asymmetry": 0.54}, "C6": {"Vzz_1e21_V_per_m2": 2.39, "asymmetry": 0.19}, "C7": {"Vzz_1e21_V_per_m2": 2.49, "asymmetry": 0.56}, "C8": {"Vzz_1e21_V_per_m2": 3.05, "asymmetry": 0.32}, "N1": {"Vzz_1e21_V_per_m2": -5.41, "asymmetry": 0.25, "isotope": "14N", "quadrupole_coupling_size_MHz": 2.67, "highest_NQR_line_MHz": 2.17}, "N2": {"Vzz_1e21_V_per_m2": -9.34, "asymmetry": 0.11, "isotope": "14N", "quadrupole_coupling_size_MHz": 4.62, "highest_NQR_line_MHz": 3.58}, "H1": {"Vzz_1e21_V_per_m2": 2.72, "asymmetry": 0.06, "isotope": "2H", "quadrupole_coupling_size_MHz": 0.188, "highest_NQR_line_MHz": 0.144}, "H2": {"Vzz_1e21_V_per_m2": 2.83, "asymmetry": 0.07, "isotope": "2H", "quadrupole_coupling_size_MHz": 0.196, "highest_NQR_line_MHz": 0.15}, "H3": {"Vzz_1e21_V_per_m2": 2.73, "asymmetry": 0.07, "isotope": "2H", "quadrupole_coupling_size_MHz": 0.189, "highest_NQR_line_MHz": 0.145}, "H4": {"Vzz_1e21_V_per_m2": 2.88, "asymmetry": 0.07, "isotope": "2H", "quadrupole_coupling_size_MHz": 0.199, "highest_NQR_line_MHz": 0.153}, "H5": {"Vzz_1e21_V_per_m2": 2.94, "asymmetry": 0.07, "isotope": "2H", "quadrupole_coupling_size_MHz": 0.203, "highest_NQR_line_MHz": 0.156}, "H6": {"Vzz_1e21_V_per_m2": 2.7, "asymmetry": 0.04, "isotope": "2H", "quadrupole_coupling_size_MHz": 0.186, "highest_NQR_line_MHz": 0.142}, "H7": {"Vzz_1e21_V_per_m2": 2.72, "asymmetry": 0.07, "isotope": "2H", "quadrupole_coupling_size_MHz": 0.188, "highest_NQR_line_MHz": 0.144}, "S": {"Vzz_1e21_V_per_m2": -20.9, "asymmetry": 0.85, "isotope": "33S", "quadrupole_coupling_size_MHz": 35.1, "highest_NQR_line_MHz": 19.6}, "I": {"Vzz_1e21_V_per_m2": 26.8, "asymmetry": 0.5, "isotope": "127I", "quadrupole_coupling_size_MHz": 446, "highest_NQR_line_MHz": 128}}}, "structure": {"cell": {"a": 4.3, "b": 16.997, "c": 12.667, "beta": 93.12}, "sites": [["Cu", "4e", 0.2017, 0.0974, 0.4629], ["C", "4e", 0.089, 0.0221, 0.1027], ["C", "4e", 0.1124, 0.7487, 0.2578], ["C", "4e", 0.1209, 0.6312, 0.8515], ["C", "4e", 0.1231, 0.0387, 0.9157], ["C", "4e", 0.1413, 0.239, 0.5909], ["C", "4e", 0.2189, 0.6744, 0.7672], ["C", "4e", 0.2146, 0.0617, 0.0184], ["C", "4e", 0.4553, 0.1243, 0.0389], ["N", "4e", 0.0665, 0.1621, 0.578], ["N", "4e", 0.0639, 0.2159, 0.1706], ["H", "4e", 0.1717, 0.7115, 0.1922], ["H", "4e", 0.1549, 0.0402, 0.1829], ["H", "4e", 0.1889, 0.5704, 0.8641], ["H", "4e", 0.2213, 0.0677, 0.8489], ["H", "4e", 0.3681, 0.6486, 0.7105], ["H", "4e", 0.3359, 0.6108, 0.5029], ["H", "4e", 0.5222, 0.1293, 0.1228], ["S", "4e", 0.3595, 0.223, 0.9903], ["I", "4e", 0.335, 0.5538, 0.1326]], "relaxed_in": "r²SCAN+rVV10", "starting_structure": "a measured one from the Crystallography Open Database"}, "ground_state": {"method": "r²SCAN+rVV10", "program": "dft", "energy_above_hull_meV_per_atom": 251, "magnetic_order": "none"}, "notes_on_the_results": {"notes": ["By Löwdin's projections, Cu's d orbitals hold 9.82 electrons, and dxy + dx²−y² − (dxz + dyz)/2 − dz² is −0.05, with z along the axis of Vzz. These counts move charge from anions to cations, so they compare only between sites with like neighbours, and to about 0.03 electron. A positive imbalance makes Vzz more positive, but uneven p orbitals, which aren't counted, often outweigh it.", "Where the asymmetry is near 1, Vzz's sign and axis say little."]}, "run_times": {"this_property": ["r²SCAN+rVV10 single point with electric field gradients (80 atoms, 56 k-points): 43 s on 16 vCPUs (AMD EPYC).", "r²SCAN+rVV10 single point (80 atoms, 56 k-points): 77 s on 16 vCPUs (AMD EPYC).", "Together these used 32 vCPU-minutes."]}}